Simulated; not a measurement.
{"subject": "A step of wet etching: the Ge–Si bond of Ge(SiH₃)₃–SiH₃, attacked in water by F⁻, with 3 further water molecules", "context": "The cluster is a free molecule that stands for one site of SiGe, with no lattice to hold it. The etchant is met in ammonium fluoride and buffered HF. Clusters and etchants are crossed systematically, so this needn't be a workable etch, and one step's rate isn't a film's etch rate.", "cluster_smiles": "[SiH3][Ge:1]([SiH3])([SiH3])[SiH3:2]", "etchant_smiles": "[F-:3]", "numbered_atoms": "1 is the centre, 2 leaves it, and 3 or an atom like it attacks. Protons on N, O, S and halogens are free to move, so the names are of the starting forms.", "total_charge": -1, "method": {"search": "A learned potential (OrbMol-v2), with a correction for the solvent that we fitted to DFT, searched at random for the complexes, intermediates and saddles, with protons passing directly or by way of the other molecules. It kept only paths on which the named etchant breaks the named bond, though a water may bind the centre too, and which leave the cluster's other bonds whole. So an attack by another of the molecules, on another bond or on a capping group may be faster. Most of that search ran on a quicker network that we taught to copy the potential, which then refined the lowest. All structures are closed shells, so no path by way of radicals, or of the solid's own electrons and holes, was searched.", "structures_and_vibrations": "B3LYP-D4 in PySCF, in a C-PCM continuum of water with SMD's radii (but at least 2 Å for metals), then converged the lowest candidates, followed each saddle downhill to both its ends by relaxations in short steps, and gave the vibrations, by differences of its forces. Its basis is def2-SVP on H to F, and def2-TZVP on heavier atoms without the main groups' f functions, with diffuse functions on N, chalcogens and halogens. Every structure, vibration and energy here is from DFT or beyond. ", "energies": "Final energies are single points by PySCF, in the def2-TZVPD basis with density fitting, in SMD's continuum of water at 25 °C, with SMD18's radii for Br and I and at least 2 Å for each metal. Elements past Kr have def2's scalar-relativistic core potentials, and there is no other relativity, no spin–orbit coupling and no counterpoise correction. The second continuum is C-PCM, with 1.2 times the van der Waals radii (1.32 Å for H, and at least 2.4 Å for metals) and no surface tensions. The values in a vacuum are on the same structures. There most ions with two or more negative charges don't bind their last electrons, which only the basis holds in. CCSD(T) is a composite estimate of its basis limit in a vacuum, with ωB97M-V's solvation energy added: Hartree–Fock in quadruple zeta, MP2's correlation extrapolated from triple and quadruple zeta (both by PySCF), and Psi4's DLPNO-CCSD(T) less its local MP2 in triple zeta, with its normal cut-offs, but for a tight one on pairs and looser ones on triples. The bases are jun-cc-pV(n+d)Z for H, B to F and Al to Cl, cc-pwCVnZ for the d block, and aug-cc-pwCVnZ less its highest diffuse shell for the heavier p block, with core potentials from Cu on. The d block's outer cores and the heavier p block's d shells are correlated, and other cores are frozen. On 14 small reactions of ours, the local approximation was 0.014 eV (0.6% of their mean size) from canonical CCSD(T) on average, and at most 0.04 eV (3%), and bound every complex a little too weakly.", "charges_and_bond_orders": "Charges, Wiberg's bond orders (both in intrinsic atomic orbitals) and frontier levels are ωB97M-V's in SMD. Atoms are numbered by their lines in that point's own structure, and angles are in degrees.", "free_energies": "A free energy adds to each method's energy the zero-point and thermal terms of a rigid rotor and harmonic oscillator, with Grimme's free-rotor entropy for soft modes, at 1 mol/L. Each state is the lowest arrangement that was found for it, with no symmetry number or entropy of conformers, so values are for one bond. Changes of conformer and of hydrogen bonds, the moves of protons away from an intermediate's centre or within the reactants' and products' complexes, and a metal's uptake of water are all taken to be fast.", "barriers_and_rates": "The barrier is the largest rise in free energy along the path, from the separate reactants, their complex, or any intermediate that is reached before that rise's top. B3LYP-D4, with estimated thermal terms, judges which minima off the path are so reached. But where such a minimum seemed deep enough to raise the barrier, and its way in lay within about 30 kJ/mol of that top, ωB97M-V at 25 °C settles it for all methods. Every method's barrier is along the path that is lowest by ωB97M-V, which needn't be its own lowest. Rates are Eyring's, with no tunnelling or recrossing. The continuum is that of pure water at 25 °C at every temperature, which is a rough stand-in for a hot or concentrated bath, and its own entropy is counted in the energy. Bringing molecules together costs a gas's entropy here, so a barrier from the separate reactants probably grows too fast with temperature, by roughly 15 kJ/mol in 100 K, and these rates give no reliable activation energy."}, "known_errors": "These calculations missed their check against measurements, in every method. On 31 measured rates of molecules in water, ωB97M-V's barriers are 13 kJ/mol (17%) off on average, which is over a hundredfold in rate. It orders 49 of 53 clearly different pairs of molecules' rates rightly, but its differences are about as far off as the measured ones are large. Against 19 etch rates of Si, Ge and their compounds, each taken as one site's barrier, it's 27 kJ/mol (30%) off, and orders only 16 of 21 clear pairs rightly, so it doesn't predict selectivities. Its 22 activation energies are 30 kJ/mol (51%) too low on average. No molecule tested an oxidation, fluoride's attack on Si, or any bond of Si or Ge but Si–O, and nothing tested HfO₂, ZrO₂, a low-k film or any III–V compound but AlN. For bonds of Ge, ωB97M-V rightly makes SiGe slower than Si in TMAH, but with a barrier 40 kJ/mol (46%) too high. That of Ge in H₂O₂ is 57 (83%) too high, which wrongly makes it slower than Si there, though it really etches far faster. In our own tests, three new searches in place of the one, with an earlier and less thorough way of following them up, moved 102 barriers by 4 kJ/mol (6%) on average, 13 of them by over 10, and by at most 26. Converging and vibrating the structures again in a triple-zeta basis on every atom moved 21 smaller cases' barriers by 1.2 kJ/mol (1.4%) on average, and by at most 4. The forces leave out the grid's response. Adding it, on a finer grid, moved 34 structures' free energies by 0.3 kJ/mol on average (0.4% of a typical barrier), and by at most 3.", "separate_reactants": {"about": "The zero of every level is the cluster alone at 1 mol/L, and the etchant together with its waters at 1 mol/L, each in the continuum.", "cluster": {"centre": "Ge2", "centre's_charge": -0.31, "centre's_neighbours": [{"atoms": "Ge2–Si5", "group": "SiH₃, which leaves", "length_ang": 2.39, "bond_order": 0.98, "charge": 0.46}, {"atoms": "Ge2–Si1", "group": "SiH₃", "length_ang": 2.391, "bond_order": 0.98, "charge": 0.46, "angle_from_the_leaving_atom": 109}, {"atoms": "Ge2–Si3", "group": "SiH₃", "length_ang": 2.39, "bond_order": 0.98, "charge": 0.46, "angle_from_the_leaving_atom": 110}, {"atoms": "Ge2–Si4", "group": "SiH₃", "length_ang": 2.39, "bond_order": 0.98, "charge": 0.46, "angle_from_the_leaving_atom": 110}], "highest_filled_eV": -9.599, "lowest_empty_eV": 0.896}, "etchant_with_its_waters": {"molecules": "F⁻ + 3 H₂O", "highest_filled_eV": -11.043, "imaginary_modes_counted_as_real_per_cm": ["44i"]}}, "mechanism": "direct: no adduct of the new group was found to lie on the path", "lowest_path_found": [{"point": "the reactants' complex", "molecules": "GeSi₄H₁₂ + F⁻ + 3 H₂O", "free_energy_at_25_C_kJ_per_mol": {"ωB97M-V": 35.1, "PBE0-D3(BJ)": 36.3, "r²SCAN-D4": 34.8, "LC-ωPBE-D3(BJ)": 36.6, "ωB97M-V in C-PCM": 42.6}, "energy_without_thermal_terms_by_ωB97M-V_kJ_per_mol": -22.6, "centre": "Ge2", "centre's_charge": -0.31, "centre's_neighbours": [{"atoms": "Ge2–Si5", "group": "SiH₃, which leaves", "length_ang": 2.392, "bond_order": 0.98, "charge": 0.46}, {"atoms": "Ge2–Si1", "group": "SiH₃", "length_ang": 2.39, "bond_order": 0.98, "charge": 0.46, "angle_from_the_leaving_atom": 111}, {"atoms": "Ge2–Si3", "group": "SiH₃", "length_ang": 2.393, "bond_order": 0.98, "charge": 0.45, "angle_from_the_leaving_atom": 107}, {"atoms": "Ge2–Si4", "group": "SiH₃", "length_ang": 2.39, "bond_order": 0.98, "charge": 0.46, "angle_from_the_leaving_atom": 110}]}, {"point": "saddle 1", "what": "Between the two ends of its descents, Ge2–F6 forms and Ge2–Si5 breaks.", "unstable_mode_per_cm": "137i", "that_mode_mostly_changes": ["Ge2–Si5"], "free_energy_at_25_C_kJ_per_mol": {"ωB97M-V": 175.0, "PBE0-D3(BJ)": 184.3, "r²SCAN-D4": 185.3, "LC-ωPBE-D3(BJ)": 195.7, "ωB97M-V in C-PCM": 177.7}, "energy_without_thermal_terms_by_ωB97M-V_kJ_per_mol": 117.6, "centre": "Ge2", "centre's_charge": 0.32, "centre's_neighbours": [{"atoms": "Ge2–Si5", "group": "SiH₃, which leaves", "length_ang": 3.423, "bond_order": 0.07, "charge": -0.25}, {"atoms": "Ge2–Si1", "group": "SiH₃", "length_ang": 2.402, "bond_order": 0.97, "charge": 0.44, "angle_from_the_leaving_atom": 91}, {"atoms": "Ge2–Si3", "group": "SiH₃", "length_ang": 2.398, "bond_order": 0.96, "charge": 0.44, "angle_from_the_leaving_atom": 75}, {"atoms": "Ge2–Si4", "group": "SiH₃", "length_ang": 2.398, "bond_order": 0.96, "charge": 0.45, "angle_from_the_leaving_atom": 75}, {"atoms": "Ge2–F6", "group": "F", "length_ang": 1.893, "bond_order": 0.49, "charge": -0.6, "hydrogen_bonds_accepted": 1, "angle_from_the_leaving_atom": 168}]}, {"point": "intermediate 1", "what": "an intermediate with the bond broken and a new group on the centre", "molecules": "GeSi₃H₉F + SiH₃⁻ + 3 H₂O", "free_energy_at_25_C_kJ_per_mol": {"ωB97M-V": 173.6, "PBE0-D3(BJ)": 182.6, "r²SCAN-D4": 180.8, "LC-ωPBE-D3(BJ)": 196.3, "ωB97M-V in C-PCM": 173.0}, "energy_without_thermal_terms_by_ωB97M-V_kJ_per_mol": 110.8, "centre": "Ge2", "centre's_charge": 0.3, "centre's_neighbours": [{"atoms": "Ge2–Si5", "group": "SiH₃, which leaves", "length_ang": 3.567, "bond_order": 0.06, "charge": -0.23}, {"atoms": "Ge2–Si1", "group": "SiH₃", "length_ang": 2.402, "bond_order": 0.96, "charge": 0.44, "angle_from_the_leaving_atom": 75}, {"atoms": "Ge2–Si3", "group": "SiH₃", "length_ang": 2.398, "bond_order": 0.96, "charge": 0.45, "angle_from_the_leaving_atom": 77}, {"atoms": "Ge2–Si4", "group": "SiH₃", "length_ang": 2.402, "bond_order": 0.96, "charge": 0.45, "angle_from_the_leaving_atom": 92}, {"atoms": "Ge2–F6", "group": "F", "length_ang": 1.896, "bond_order": 0.48, "charge": -0.62, "hydrogen_bonds_accepted": 1, "angle_from_the_leaving_atom": 167}]}, {"point": "saddle 2", "what": "Between the two ends of its descents, Ge2–O8 forms and H24 moves from O8 to Si5.", "unstable_mode_per_cm": "974i", "that_mode_mostly_changes": ["O8–H24", "Si5–H24"], "free_energy_at_25_C_kJ_per_mol": {"ωB97M-V": 182.5, "PBE0-D3(BJ)": 190.3, "r²SCAN-D4": 178.0, "LC-ωPBE-D3(BJ)": 199.6, "ωB97M-V in C-PCM": 180.9}, "energy_without_thermal_terms_by_ωB97M-V_kJ_per_mol": 136.3, "centre": "Ge2", "centre's_charge": 0.33, "centre's_neighbours": [{"atoms": "Ge2–Si5", "group": "SiH₃, which leaves", "length_ang": 4.19, "bond_order": 0, "charge": -0.05}, {"atoms": "Ge2–Si1", "group": "SiH₃", "length_ang": 2.394, "bond_order": 0.97, "charge": 0.43, "angle_from_the_leaving_atom": 66}, {"atoms": "Ge2–Si3", "group": "SiH₃", "length_ang": 2.392, "bond_order": 0.97, "charge": 0.44, "angle_from_the_leaving_atom": 71}, {"atoms": "Ge2–Si4", "group": "SiH₃", "length_ang": 2.388, "bond_order": 0.97, "charge": 0.46, "angle_from_the_leaving_atom": 131}, {"atoms": "Ge2–F6", "group": "F", "length_ang": 1.999, "bond_order": 0.36, "charge": -0.66, "hydrogen_bonds_accepted": 1, "angle_from_the_leaving_atom": 134}, {"atoms": "Ge2–O8", "group": "OH₂", "length_ang": 2.26, "bond_order": 0.29, "charge": -0.76, "hydrogen_bonds_accepted": 1, "angle_from_the_leaving_atom": 46}], "other_changing_bonds": [{"atoms": "Si5–H24", "length_ang": 1.889, "bond_order": 0.5}, {"atoms": "O8–H24", "length_ang": 1.196, "bond_order": 0.43}]}, {"point": "the products' complex", "molecules": "GeSi₃H₁₀OF⁻ + SiH₄ + 2 H₂O", "free_energy_at_25_C_kJ_per_mol": {"ωB97M-V": 64.2, "PBE0-D3(BJ)": 89.9, "r²SCAN-D4": 74.4, "LC-ωPBE-D3(BJ)": 78.8, "ωB97M-V in C-PCM": 67.5}, "energy_without_thermal_terms_by_ωB97M-V_kJ_per_mol": 14.9, "centre": "Ge2", "centre's_charge": 0.34, "centre's_neighbours": [{"atoms": "Ge2–Si5", "group": "SiH₄, which leaves", "length_ang": 4.464, "bond_order": 0, "charge": 0.57}, {"atoms": "Ge2–Si1", "group": "SiH₃", "length_ang": 2.386, "bond_order": 0.97, "charge": 0.43}, {"atoms": "Ge2–Si3", "group": "SiH₃", "length_ang": 2.386, "bond_order": 0.96, "charge": 0.42}, {"atoms": "Ge2–Si4", "group": "SiH₃", "length_ang": 2.379, "bond_order": 0.97, "charge": 0.46}, {"atoms": "Ge2–F6", "group": "F", "length_ang": 2.372, "bond_order": 0.15, "charge": -0.72, "hydrogen_bonds_accepted": 1}, {"atoms": "Ge2–O7", "group": "OH", "length_ang": 1.928, "bond_order": 0.58, "charge": -0.88, "hydrogen_bonds_accepted": 1}], "imaginary_modes_counted_as_real_per_cm": ["6i"]}], "barrier": {"at_25_C_kJ_per_mol": {"ωB97M-V": 182.5, "PBE0-D3(BJ)": 190.3, "r²SCAN-D4": 185.3, "LC-ωPBE-D3(BJ)": 199.6, "ωB97M-V in C-PCM": 180.9}, "range_over_the_methods_kJ_per_mol": 18.7, "that_range_as_percent_of_ωB97M-V's_barrier": 10, "by_ωB97M-V_it_runs": "from the separate reactants to saddle 2", "its_parts_by_ωB97M-V_kJ_per_mol": {"energy_in_a_vacuum": 62.2, "the_continuum": 74.0, "zero_point_energy": -9.7, "thermal_enthalpy": 0.5, "minus_T_times_entropy": 55.4}, "the_same_rise_by_the_structures'_B3LYP-D4_kJ_per_mol": 189.3}, "rates": [{"celsius": 25, "barrier_by_ωB97M-V_kJ_per_mol": 182.5, "log10_of_the_rate_per_second_with_1_mol_per_L_of_etchant": {"ωB97M-V": -19.2, "PBE0-D3(BJ)": -20.5, "r²SCAN-D4": -19.7, "LC-ωPBE-D3(BJ)": -22.2, "ωB97M-V in C-PCM": -18.9}, "log10_of_the_dilute_rate_constant_from_the_separate_reactants_by_ωB97M-V_L_per_mol_s": -19.2}, {"celsius": 80, "barrier_by_ωB97M-V_kJ_per_mol": 192.4, "log10_of_the_rate_per_second_with_1_mol_per_L_of_etchant": {"ωB97M-V": -15.6, "PBE0-D3(BJ)": -16.7, "r²SCAN-D4": -16.0, "LC-ωPBE-D3(BJ)": -18.1, "ωB97M-V in C-PCM": -15.4}}], "net_reaction": {"about": "That bond's reaction with the neutral reagent, between separate molecules in the continuum with no explicit water, each at 1 mol/L but for water, which is pure. Against eight measured equilibria, ωB97M-V's net reactions are 28 kJ/mol (109%) too favourable for the four in which HF replaces a borate's OH, and 6 (47%) off on average for the rest. Against the NBS tables (Wagman et al., J. Phys. Chem. Ref. Data 11, Suppl. 2, 1982), ωB97M-V in SMD hydrates a lone HF 14 kJ/mol (43%) too weakly, and a water 4 kJ/mol (16%) too strongly, which by itself makes the side with HF too high.", "smiles": "F + [SiH3][Ge]([SiH3])([SiH3])[SiH3] >> [F][Ge]([SiH3])([SiH3])[SiH3] + [SiH4]", "free_energy_at_25_C_kJ_per_mol": {"ωB97M-V": -15.7, "PBE0-D3(BJ)": 3.3, "r²SCAN-D4": -11.9, "LC-ωPBE-D3(BJ)": -2.5, "CCSD(T)": -1.6, "ωB97M-V in C-PCM": -15.0}, "energy_without_thermal_terms_by_ωB97M-V_kJ_per_mol": -3.6}, "other_saddles_or_held_points": {"about": "These are the structures' own B3LYP-D4 energies, with no thermal terms, above the reactants' complex. None is on the paths above.", "list": [{"between": ["an intermediate with the bond broken and a new group on the centre", "a side reaction's product"], "is_a_saddle": true, "energy_kJ_per_mol": 157.5, "changing_bonds_ang": ["Ge–F 2.12", "Ge–O 2.13", "Si–H 1.92", "O–H 1.17"]}, {"between": ["the reactants' complex", "an intermediate with the bond broken and a new group on the centre"], "is_a_saddle": true, "energy_kJ_per_mol": 161.8, "changing_bonds_ang": ["Ge–Si 3.79", "Ge–F 1.91", "Ge–O 3.26"]}]}, "starts_in_the_search": 9034, "series": ["Ge–SiH₃, with H or SiH₃ on the centre, in which what changes is the number of SiH₃ groups on the centre", "Ge–SiH₃, with OH or SiH₃ on the centre, in which what changes is the number of SiH₃ groups on the centre", "Ge–SiH₃, with F or SiH₃ on the centre, in which what changes is the number of SiH₃ groups on the centre", "Ge–SiH₃, with SiH₃ or OSiH₃ on the centre, in which what changes is the number of OSiH₃ groups on the centre", "Ge(SiH₃)₃–SiH₃ with each etchant"], "structures_ang": {"the separate cluster": ["Si 1.268 1.819 0.888", "Ge 0.002 -0.004 -0.002", "Si 0.537 -2.006 1.189", "Si -2.330 0.462 0.237", "Si 0.527 -0.278 -2.317", "H 2.724 1.554 0.752", "H 0.945 3.075 0.163", "H 0.954 2.010 2.329", "H 1.985 -2.316 1.057", "H 0.217 -1.847 2.632", "H -0.244 -3.152 0.654", "H -2.687 1.705 -0.496", "H -3.142 -0.658 -0.306", "H -2.676 0.644 1.672", "H -0.240 -1.415 -2.892", "H 1.978 -0.551 -2.487", "H 0.184 0.956 -3.072"], "the reactants' complex": ["Si 1.379 -0.152 -1.978", "Ge -0.804 0.265 -1.099", "Si -2.218 0.773 -2.962", "Si -0.883 2.141 0.380", "Si -1.700 -1.679 -0.031", "F 1.813 -0.665 2.182", "O -0.079 -0.303 3.906", "O 1.865 -3.011 1.099", "O 2.675 1.504 1.060", "H 1.243 -1.000 -3.193", "H 2.250 -0.865 -1.011", "H 2.030 1.124 -2.370", "H -1.715 1.964 -3.697", "H -3.602 1.059 -2.499", "H -2.267 -0.373 -3.909", "H -0.055 3.256 -0.148", "H -0.410 1.791 1.742", "H -2.289 2.614 0.484", "H -1.358 -2.898 -0.810", "H -1.175 -1.825 1.348", "H -3.182 -1.569 0.038", "H 0.643 -0.434 3.228", "H -0.679 0.340 3.500", "H 2.022 -2.867 0.155", "H 1.846 -2.094 1.495", "H 2.321 2.229 1.594", "H 2.329 0.675 1.495"], "saddle 1": ["Si -2.258 0.037 0.917", "Ge -0.108 0.707 0.083", "Si 1.688 -0.877 0.219", "Si -0.145 2.245 -1.756", "Si -0.474 -1.259 -2.695", "F 0.445 1.903 1.442", "O -0.200 -1.830 3.366", "O 0.491 0.798 3.909", "O 2.568 -0.182 -3.769", "H -3.316 0.518 -0.007", "H -2.349 -1.437 1.042", "H -2.478 0.653 2.254", "H 1.211 -2.256 -0.040", "H 2.246 -0.812 1.596", "H 2.763 -0.519 -0.738", "H -0.444 3.594 -1.200", "H 1.175 2.296 -2.429", "H -1.206 1.894 -2.730", "H -1.306 -0.910 -1.448", "H -1.613 -1.015 -3.679", "H -0.638 -2.767 -2.542", "H 0.007 -0.889 3.574", "H -1.152 -1.913 3.524", "H 0.472 1.260 3.042", "H -0.183 1.246 4.444", "H 3.115 -0.026 -2.984", "H 1.687 -0.460 -3.394"], "intermediate 1": ["Si 0.861 1.705 0.974", "Ge 1.260 -0.340 -0.221", "Si -0.422 -1.559 -1.419", "Si 2.950 -1.715 0.791", "Si -1.097 -1.189 2.318", "F 2.209 0.375 -1.698", "O 0.496 2.315 -2.740", "O -3.041 1.011 0.654", "O -2.048 1.594 -1.850", "H 0.904 1.448 2.434", "H -0.419 2.355 0.615", "H 1.978 2.621 0.620", "H -0.436 -1.119 -2.837", "H -1.766 -1.387 -0.824", "H -0.056 -2.999 -1.371", "H 3.187 -1.277 2.190", "H 2.515 -3.134 0.792", "H 4.224 -1.601 0.031", "H -0.403 -1.288 3.675", "H -1.472 -2.665 2.196", "H 0.219 -1.350 1.510", "H -0.366 2.006 -2.382", "H 1.142 1.636 -2.465", "H -3.089 1.830 1.172", "H -2.477 0.401 1.212", "H -2.364 1.365 -0.941", "H -2.490 0.962 -2.436"], "saddle 2": ["Si -0.811 -1.760 -0.457", "Ge -0.837 0.610 -0.117", "Si -0.106 1.519 1.972", "Si -1.362 2.053 -1.945", "Si 2.761 -1.228 0.994", "F -2.706 0.535 0.591", "O -3.118 -1.157 2.612", "O 1.266 0.649 -0.942", "O 1.576 -0.316 -3.495", "H -2.179 -2.206 -0.832", "H 0.128 -2.150 -1.538", "H -0.421 -2.460 0.794", "H 1.289 2.024 1.917", "H -1.005 2.643 2.349", "H -0.205 0.476 3.026", "H -1.297 1.301 -3.224", "H -0.387 3.174 -2.006", "H -2.728 2.618 -1.796", "H 2.156 -1.378 2.373", "H 2.924 -2.681 0.602", "H 4.189 -0.876 1.359", "H -2.251 -1.216 3.041", "H -2.980 -0.521 1.871", "H 1.888 -0.067 -0.213", "H 1.692 1.519 -0.860", "H 1.064 -1.138 -3.501", "H 1.461 0.034 -2.577"], "the products' complex": ["Si -1.709 -1.547 -0.506", "Ge -0.731 0.516 0.187", "Si 1.495 0.373 1.035", "Si -2.169 2.042 1.311", "Si 2.127 -1.571 -2.533", "F -1.098 -0.507 2.296", "O -0.516 1.492 -1.461", "O 0.706 3.829 -0.864", "O -0.335 -2.825 3.063", "H -0.963 -2.705 0.051", "H -1.707 -1.677 -1.991", "H -3.120 -1.634 -0.044", "H 2.490 0.800 0.010", "H 1.660 1.261 2.217", "H 1.835 -1.014 1.440", "H -2.506 3.216 0.456", "H -1.522 2.557 2.545", "H -3.446 1.381 1.685", "H 1.479 -1.979 -1.264", "H 1.935 -2.632 -3.552", "H 1.505 -0.310 -3.011", "H 3.576 -1.351 -2.304", "H 0.030 1.004 -2.096", "H 1.591 3.585 -0.557", "H 0.280 2.966 -1.114", "H -0.629 -1.918 2.744", "H -0.259 -3.352 2.255"]}, "run_times": ["search by a learned potential (OrbMol-v2) plus a model of solvation (27 atoms): 585 s on 32 vCPUs (Intel Xeon).", "convergence of saddles, with the descents to their ends, by B3LYP-D4 in C-PCM water, in PySCF, 6 runs (27 atoms): 665 to 3,308 s each on 8 vCPUs (AMD EPYC, Intel Xeon).", "relaxation of the lowest candidates by B3LYP-D4 in C-PCM water, in PySCF, 4 runs (17 to 27 atoms): 152 to 572 s each on 8 vCPUs (AMD EPYC, Intel Xeon).", "vibrations by B3LYP-D4 in C-PCM water, in PySCF, 5 runs (27 atoms): 463 to 898 s each on 32 vCPUs (AMD EPYC, Intel Xeon).", "search by a learned potential (OrbMol-v2) plus a model of solvation, 3 runs (10 to 17 atoms): 89 to 170 s each on 16 vCPUs (AMD EPYC, Intel Xeon).", "vibrations by B3LYP-D4 in C-PCM water, in PySCF, 2 runs (14 to 17 atoms): 138 to 336 s each on 16 vCPUs (AMD EPYC).", "relaxation of the lowest candidates by B3LYP-D4 in C-PCM water, in PySCF, 4 runs (2 to 14 atoms): 12 to 149 s each on 4 vCPUs (AMD EPYC, Intel Xeon).", "vibrations by B3LYP-D4 in C-PCM water, in PySCF, 3 runs (2 to 10 atoms): 7 to 75 s each on 4 vCPUs (AMD EPYC, Intel Xeon).", "search by a learned potential (OrbMol-v2) plus a model of solvation, 2 runs (2 to 5 atoms): 11 to 16 s each on 4 vCPUs (AMD EPYC).", "def2-TZVPD single points in PySCF, in four functionals in SMD water, and in ωB97M-V also in C-PCM and a vacuum, 10 runs (2 to 27 atoms): 11 to 1,392 s each on 4 vCPUs (AMD EPYC, Intel Xeon)."]}